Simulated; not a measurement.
{"fragment": "RuO(OH)", "formula": "RuHO2", "face": "RuAl(100)", "about": "Part of a network of reactions for the thermal atomic layer deposition of RuAl on itself. The slab was cut from the crystal at rev-vdW-DF2's lattice (a = 2.993 Å), and is 8.8 Å thick, with its lowest 57% of atoms held and Al outermost. In rev-vdW-DF2 it had the lowest surface energy of 8 endings of 5 low-index faces that aren't polar, each in its smallest cell, at chemical potentials midway between those of the film's equilibria with its two neighbouring solids. In rev-vdW-DF2's tests of this slab with Cl, CO and an adatom, a finer k-mesh than the energies' moved an energy of adsorption by up to 0.02 eV (0.9%), a wider cell (where the site was the same) by 0.02 eV (0.9%), and more held layers by 0.02 eV (1.2%), where the percentages are of those energies' mean size.", "method": "Plane-wave PAW DFT. rev-vdW-DF2 made the structures and vibrations, from starts that learned potentials proposed, and r²SCAN+rVV10, optB88-vdW and RPBE are single points on those structures. optB88-vdW is close kin to rev-vdW-DF2, so their agreement shows little, and RPBE has no dispersion, so it binds large fragments too weakly. A star marks what is adsorbed. Each fragment is alone in its cell on a clean face, where a film that grows is crowded and rough. Energies are electronic, with no zero-point energy unless they say so. The slab is Al48Ru36, with its lowest 48 atoms held, in a cell of 1.07 nm² by 25 Å, with a dipole correction. Its k-mesh is 2×2 shifted for structures and 3×3 for energies, which are extrapolated from a Gaussian smearing of 0.2 eV. Each energy had a search for lower electronic states. rev-vdW-DF2's also tested for a magnet, and the other methods have spin only where it found one. Free molecules and solids were relaxed in rev-vdW-DF2 too, in cells and meshes of their own, and each method has one cutoff for them and the slab. Atoms count as bonded within 1.22 times the sum of their covalent radii plus 0.1 Å, and hollows of different stacking aren't told apart. Wavenumbers are with the slab held still, so by the reduced mass the stretch of a bond to one of its atoms is too low, by up to about half where that atom is much the lighter.", "search": "The learned potential PET-MAD relaxed 112 starts, which were made by docking it at random sites. It then tried 64 changes to the lowest. Another learned potential relaxed 144 more starts. DFT relaxed 3 of the proposed structures.", "known_errors": ["Against 9 binding energies of H, O and small molecules on Ru, Rh and Ir, derived from measurements, the mean absolute error was 0.33 eV (29% of the mean size) in rev-vdW-DF2, 0.49 (43%) in r²SCAN+rVV10, 0.33 (29%) in optB88-vdW and 0.29 (25%) in RPBE. In rev-vdW-DF2, all of them were too strong. RPBE's error is mostly that of NH₃ and two alkanes, which it binds too weakly or not at all. In rev-vdW-DF2, 7 differences between them of over 0.2 eV (0.61 on average) were 25% off, and 100% had the right sign. So rev-vdW-DF2 missed our pass mark (0.2 eV and 25%, with differences under 50% off and 85% right in sign). Trends between faces are barely tested. No measured case had a halogen, a precursor or a large ligand, or was on Mo or a compound.", "In all 26 whole reactions that were checked against tabulated enthalpies (of metal halides, carbonyls and RuO₄), all four methods put the way from the gaseous precursor to the film too far uphill, by a mean 1.6 to 1.9 eV a molecule (47% to 57% of the mean size). Their spread doesn't show this error, and how it's shared among the steps is unknown.", "A random 75 early fragments were searched again, about three times as hard and from another seed. In rev-vdW-DF2 that found a state over 0.1 eV lower (3% of a mean formation energy) in 6 of them, by at most 0.8 eV. The larger ones among them had had about 50 to 65 starts on PET-MAD, where later ones have 112."], "first_starts_that_became_something_else_on_PET-MAD": {"RuO* + OH*": 17, "Ru(OH)* + O*": 2}, "formation_energy_eV": {"reaction": "Ru(solid) + 2 H2O(g) → RuO(OH)* + 1.5 H2(g)", "rev-vdW-DF2": -0.55, "r²SCAN+rVV10": -0.6, "optB88-vdW": -0.9, "RPBE": -0.32, "range": "0.58 eV, 98% of their mean size (0.35 eV without RPBE)", "signs": "agree"}, "in_rev-vdW-DF2": {"bonded": "Ru to 4 Al and 1 Ru; O to 1 Al (×2)", "bonds_to_the_slab_Å": {"Ru1–Al(s)": [2.58, 2.59, 2.65, 2.69], "Ru1–Ru(s)": [2.94], "O2–Al(s)": [1.84], "O4–Al(s)": [1.78]}, "own_bonds_Å": {"Ru1–O2": 2.13, "O2–H3": 0.97, "Ru1–O4": 1.87}, "bader_charge_e": -2.31, "bader_charges_e": {"Ru1": -0.33, "O2": -1.33, "H3": 0.55, "O4": -1.2}, "work_function_eV": {"clean": 3.36, "with_it": 3.84}, "d_band_centre_of_the_bonded_atoms_when_clean_eV": -1.24, "moment_of_the_cell_μB": 1.23, "largest_move_of_a_slab_atom_Å": 0.18, "poses_and_their_eV_above_it_on_the_structures_mesh": [["Ru to 4 Al and 1 Ru; O to 1 Al (×2)", 0.0], ["Ru to 4 Al and 1 Ru; O to 1 Al; O to 2 Al", 0.33]], "structure_Å": "Ru1 0.00 0.00 1.68; O2 -0.33 2.08 1.98; H3 -1.14 2.25 2.49; O4 0.35 -1.82 1.91; Ru(s) -0.01 0.02 -1.26; Al(s) -2.03 -0.38 0.12; Al(s) 0.43 -2.13 0.16; Al(s) -0.42 2.17 0.15; Al(s) 2.01 0.43 0.12"}, "run_times": ["a search for a fragment's poses with the learned potential PET-MAD (88 atoms): 347 s on 16 vCPUs (AMD EPYC).", "relaxations with a learned potential, and not DFT (88 atoms): 21 s on one shared H100.", "rev-vdW-DF2 relaxation of a slab, 4 runs (84 to 88 atoms): 28 to 176 s each on 16 vCPUs (AMD EPYC).", "rev-vdW-DF2 single point on a slab, with a search for lower electronic states, 3 runs (84 to 88 atoms): 19 to 371 s each on 16 vCPUs (AMD EPYC).", "r²SCAN+rVV10 single point on a slab, with a search for lower electronic states, 2 runs (84 to 88 atoms): 89 to 375 s each on 16 vCPUs (AMD EPYC).", "optB88-vdW single point on a slab, with a search for lower electronic states, 2 runs (84 to 88 atoms): 42 to 224 s each on 16 vCPUs (AMD EPYC).", "RPBE single point on a slab, with a search for lower electronic states, 2 runs (84 to 88 atoms): 21 to 198 s each on 16 vCPUs (AMD EPYC).", "rev-vdW-DF2 force constants of an adsorbate by finite differences in the DFT code (88 atoms): 787 s on 16 vCPUs (AMD EPYC)."]}